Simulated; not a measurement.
{"formula": "Ir2In5", "space_group": "C2/c", "property": "relaxed structure and formation energy", "method": {"name": "r²SCAN", "program": "our DFT code", "known_error": "On alloys and other crystals with few anions or none in our tests, it missed measured formation enthalpies by 0.05 eV per atom and volumes by 1.5% on average. Its competing phases and elements may have used any of our builds. Put on one zero, their energies agreed within 0.13 meV per atom in nine of ten, but about one magnetic run in fifty ended in another state."}, "notes": ["A learned potential took the relaxation's first steps, and DFT finished it. No distortion of lower symmetry was looked for, except any that an order of spins or orbitals brings, so the crystal may be unstable against one.", "The values with spin–orbit coupling rest on a further run, with no atom moved. All the others leave it out. In our tests on six compounds, our DFT code and VASP differed by 0.01 eV per atom on average in the coupling's effect on the formation energy.", "The hull is built from a list of measured and predicted phases of these elements, in the same method. Most of those were relaxed by a learned potential and then loosely by DFT, which in a few left the potential's cell as it was.", "In our tests the cohesive energies of 22 transition metals missed by 0.4 eV per atom on average, and a compound carries its elements' errors in proportion.", "The states at the Fermi level are averaged over about 0.1 eV.", "A label such as In1 counts that element's sites, in the structure's order.", "The formation energy is relative to fcc Ir and tetragonal In.", "Our list of phases has no other structure of this formula, so none was compared."], "values": {"formation_energy_eV_per_atom": -0.263, "energy_above_hull_meV_per_atom": 11, "cohesive_energy_eV_per_atom": 4.01, "band_gap_eV": 0.0, "states_at_fermi_level_per_eV_per_atom": 0.29, "unenhanced_sommerfeld_coefficient_mJ_per_K2_per_mol_of_atoms": 0.68, "density_g_per_cm3": 11.01, "volume_Å3_per_atom": 20.66, "magnetic_order": "none", "formation_energy_with_spin_orbit_eV_per_atom": -0.251, "band_gap_with_spin_orbit_eV": 0.0, "states_at_fermi_level_with_spin_orbit_per_eV_per_atom": 0.3, "dimensions_of_bonding": 3, "is_polar": false, "nearest_neighbours_Å": {"Ir–In": 2.68}, "neighbours": {"Ir": "9 In at 2.68 to 3.05 Å", "In1": "4 Ir (2 at 2.68 and 2 at 2.82 Å) and 8 In at 3.05 to 3.21 Å", "In2": "4 Ir at 2.84 to 3.05 Å and 7 In at 3.05 to 3.27 Å", "In3": "3 Ir (1 at 2.68, 1 at 2.69 and 1 at 2.80 Å) and 6 In at 3.05 to 3.22 Å"}, "shortest_distances_of_other_pairs_Å": {"Ir–Ir": 3.5}, "lowest_mixture_of_other_formulas": [{"formula": "IrIn3", "space_group": "Pnma", "share_of_atoms": 0.571, "formation_energy_eV_per_atom": -0.269, "structure_is_from": "the Materials Project"}, {"formula": "IrIn2", "space_group": "Fm-3m", "share_of_atoms": 0.429, "formation_energy_eV_per_atom": -0.282, "structure_is_from": "Alexandria"}], "energy_above_that_mixture_meV_per_atom": 11}, "structure": {"cell": {"a": 14.291, "b": 5.267, "c": 7.886, "beta": 102.92}, "sites": [["Ir", "8f", 0.1085, 0.1613, 0.0744], ["In", "4e", 0, 0.8524, 0.25], ["In", "8f", 0.0822, 0.3453, 0.4269], ["In", "8f", 0.2256, 0.0818, 0.8388]], "relaxed_in": "r²SCAN", "before_relaxation": {"source": "a calculated one from the Alexandria database", "space_group": "C2/c", "cell": {"a": 14.391, "b": 5.317, "c": 7.94, "beta": 102.67}, "sites": [["Ir", "8f", 0.108, 0.1622, 0.0746], ["In", "4e", 0, 0.851, 0.25], ["In", "8f", 0.0834, 0.3459, 0.4259], ["In", "8f", 0.2254, 0.0834, 0.8375]]}}, "notes_on_the_results": {"notes": ["No moments survive from a start with parallel spins.", "It has no gap, as the valence and conduction bands overlap, by at least 0.45 eV.", "With spin–orbit coupling it has no gap, as the valence and conduction bands overlap by at least 0.38 eV. Without it there is none, as they overlap by at least 0.45 eV. The two overlaps come from different k-points, so a change in them needn't all be the coupling's."]}, "run_times": {"relaxation_and_ground_state": ["The learned potential PET-MAD, first guess at the structure, which DFT may not use (14 atoms): 15 s on 4 vCPUs (AMD EPYC).", "Our DFT code, r²SCAN single point, 2 runs (14 atoms): 12 s (120 k-points, light settings) and 24 s (36 k-points, spin-polarised) on 4 vCPUs.", "Our DFT code, r²SCAN single point, 2 runs (14 atoms): 14 s (120 k-points, spin-polarised, light settings) and 16 s (360 k-points) on 16 vCPUs (Intel Xeon).", "Our DFT code, r²SCAN relaxation (14 atoms, 162 k-points, 7 steps): 27 s on 16 vCPUs (Intel Xeon).", "Our DFT code, r²SCAN single point with band energies, 3 runs (14 atoms, 192 k-points): from 15 s (bands at 44 k-points) to 35 s (bands at 237 k-points) on 16 vCPUs (Intel Xeon), summing to 80 s.", "Our DFT code, r²SCAN single point with density of states (14 atoms, 72 k-points, 576-point k-mesh for the density of states): 41 s on 16 vCPUs (Intel Xeon).", "Our DFT code, r²SCAN+SOC single point with density of states (14 atoms, 72 k-points, 576-point k-mesh for the density of states): 45 s on 16 vCPUs (AMD EPYC).", "Our DFT code, r²SCAN+SOC single point with band energies (14 atoms, 72 k-points, bands at 11 k-points): 22 s on 16 vCPUs (Intel Xeon).", "Together these used 69 vCPU-minutes."]}}